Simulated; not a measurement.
{"formula": "LaRh2", "space_group": "Fd-3m", "property": "relaxed structure and ground state", "method": {"name": "B3LYP", "program": "dft", "in_general": "The crystal is relaxed with density functional theory in a plane-wave PAW code, using B3LYP, a hybrid functional that was fitted to molecules, with a fifth of exact exchange, with spin. DFT starts from a learned potential's guess (PET-MAD or PET-OMat) where that lies near the starting structure, and from the starting structure too where the guess goes far. A few collinear magnetic orders are tried wherever a moment survives, and the relaxation keeps the starting symmetry unless such an order lowers it. All this is at 0 K, for perfectly ordered crystals, without zero-point energy, spin–orbit coupling, a Hubbard U or long-range dispersion forces. Here r²SCAN relaxes each crystal first and searches its magnetic orders. B3LYP then relaxes it again on a coarser k-mesh, and its energy is corrected to the usual mesh by the change that r²SCAN shows between the two. In HSE06, where we tested it, that leaves an error of about 2 meV per atom in an insulator, and up to 20 in a metal. Where both functionals give a crystal no moments and a gap of over 0.15 eV, and r²SCAN shows that the coarser mesh displaces its structure, that is corrected in the same way."}, "notes": ["B3LYP began from r²SCAN's result, and ran on a coarser k-mesh. Its energy is corrected to the usual mesh by the change that r²SCAN shows between the two, which in a metal leaves it uncertain by 5 to 20 meV per atom."], "structure": {"origin_choice": 2, "cell": {"a": 7.76}, "sites": [["La", "8a", 0.125, 0.125, 0.125], ["Rh", "16d", 0.5, 0.5, 0.5]], "relaxed_in": "B3LYP", "starting_structure": "a measured one from the Crystallography Open Database", "before_relaxation": {"space_group": "Fd-3m", "origin_choice": 2, "cell": {"a": 7.628}, "sites": [["La", "8a", 0.125, 0.125, 0.125], ["Rh", "16d", 0.5, 0.5, 0.5]]}}, "values": {"volume_Å3_per_atom": 19.47, "density_g_per_cm3": 9.8, "formation_energy_eV_per_atom": -0.894, "band_gap_eV": 0.0, "magnetic_order": "none"}, "measured": ["Measured at an unlisted temperature: a = 7.628 Å (Transactions of the Metallurgical Society of AIME 245, 1561, 1969; COD 1539384). The relaxed volume is 5.3% larger."], "notes_on_the_results": {"notes": ["Relaxed LaRh₂: space group Fd-3m, 6 atoms in the primitive cell, 19.47 Å³ per atom, 9.80 g/cm³", "Neighbours: La has 12 Rh at 3.22 Å and 4 La at 3.36 Å. Rh has 6 Rh at 2.74 Å and 6 La at 3.22 Å [icosahedron].", "Formation energy: −0.894 eV per atom, from double hcp La (space group P6_3/mmc) and fcc Rh (space group Fm-3m).", "Magnetism: no moments. No lower state with moments came from a search in r²SCAN, or from a start with high spins in B3LYP.", "r²SCAN had relaxed the crystal to 18.66 Å³ per atom.", "Band gap (B3LYP): none, so it is a metal."]}, "run_times": {"this_calculation": ["The learned potential PET-MAD, first guess at the structure, which DFT may not use (6 atoms): 12 s on 4 vCPUs (AMD EPYC).", "r²SCAN single point, 7 runs (6 atoms): from 4 s (7×7×7 k-mesh, light settings) to 7 s (9×9×9 k-mesh) on 4 vCPUs (AMD EPYC), summing to 39 s.", "r²SCAN relaxation (6 atoms, 7×7×7 k-mesh, 5 steps): 10 s on 4 vCPUs (AMD EPYC).", "B3LYP single point, 3 runs (6 atoms, 5×5×5 k-mesh): from 25 s to 52 s (spin-polarised) on 16 vCPUs (AMD EPYC), summing to 1.7 min.", "B3LYP relaxation (6 atoms, 5×5×5 k-mesh, 5 steps): 53 s on 16 vCPUs (AMD EPYC).", "Together these used 46 vCPU-minutes."]}}